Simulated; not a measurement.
{"formula": "TlGdSe2", "space_group": "R-3m", "property": "effective masses", "method": {"name": "r²SCAN+rVV10 without spin–orbit coupling or phonons, as the bare bands' conductivity masses, averaged over each edge's carriers at 300 K", "program": "The DFT code and BoltzTraP2 26.3.1", "known_error": "We have no test on magnets, whose masses depend strongly on the functional."}, "notes": ["A carrier's mass is the harmonic mean over directions.", "The distance to the next band is the least at one k-point, among the states within 0.1 eV of the edge.", "The masses are averaged over magnetic domains.", "Spin–orbit coupling on its heavy atoms can change the masses markedly.", "The moments are held in their order, which a real crystal may have lost at 300 K. Another order, even of nearly the same energy, can halve or double a heavy mass.", "The remaining notes are on the crystal's structure and ground state.", "The gap in r²SCAN+rVV10 is typically 20 to 30% too narrow, by our tests.", "r²SCAN+rVV10 can choose the wrong magnetic order, or give one to a crystal that really has none."], "caution": "Some of these results are doubtful; see the notes after them.", "structure": {"cell": {"a": 4.182, "c": 23.038}, "sites": [["Tl", "3a", 0, 0, 0], ["Gd", "3b", 0, 0, 0.5], ["Se", "6c", 0, 0, 0.236]], "relaxed_in": "r²SCAN+rVV10", "starting_structure": "a calculated one from the Materials Project"}, "values": {"electron_mass_mₑ": 1.3, "electron_masses_by_direction_mₑ": {"in the ab plane": 1.0, "along c": 3.4}, "electron_density_of_states_mass_mₑ": 2.8, "effective_density_of_conduction_states_at_300_K_per_cm3": 1.1e+20, "distance_to_the_next_conduction_band_of_its_spin_eV": 0.03, "hole_mass_mₑ": 0.32, "hole_masses_by_direction_mₑ": {"in the ab plane": 0.49, "along c": 0.19}, "hole_density_of_states_mass_mₑ": 0.35, "effective_density_of_valence_states_at_300_K_per_cm3": 5.1e+18, "distance_to_the_next_valence_band_of_its_spin_eV": 0.96}, "ground_state": {"method": "r²SCAN+rVV10", "program": "dft", "energy_above_hull_meV_per_atom": 0, "magnetic_order": "antiferromagnetic"}, "notes_on_the_results": {"notes": ["HSE06 puts a band edge in another valley, so the masses may differ from these.", "The magnetic cell is twice as large as the crystal's primitive cell. That folds the bands, so the next band can be the same one, brought from another wavevector.", "The remaining notes are on the crystal's structure and ground state.", "In rougher runs, whose k-points may differ, another magnetic order has nearly the lowest one's energy, and a gap in r²SCAN+rVV10 that is about 0.5 eV wider."]}, "run_times": {"this_property": ["r²SCAN+rVV10 single point with band energies, 6 runs (8 atoms, 196 k-points, spin-polarised): from 5 s (bands at 1 k-point) to 33 s (bands at 320 k-points) on 16 vCPUs, summing to 2.0 min.", "BoltzTraP2, band interpolation and Boltzmann transport (8 atoms, 20 bands, 560 irreducible k-points): 11 s on 4 vCPUs (AMD EPYC).", "Together these used 34 vCPU-minutes."]}}